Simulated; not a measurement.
{"formula": "Mn3CoP4", "space_group": "Pm", "property": "orbital make-up of the electronic states", "method": {"name": "r²SCAN, with Löwdin's projections of the states", "program": "our DFT code", "known_error": "In our tests on 61 crystals, our DFT code and VASP agreed within 0.05 eV on a centre and 1 point on a share nine times in ten, but another choice of orbitals often changes a share by 10 to 60% of itself, and typically moves a centre by 0.1 eV, or by 0.3 for an early metal's d and 0.7 for a metal's p."}, "notes": ["Our DFT code projects the states on free atoms' orbitals, made orthogonal by Löwdin's method, and our own script averages over energy, so counts and shares are approximate.", "A shell's centre is the mean energy of the middle 80% of its filled states, over all its element's atoms, and its marks are the means around their 10% and 90% points. Its count includes its share of the bonds, so a formally empty shell has one too.", "Energies are from the Fermi level, and states are counted down to −12 eV, or −17 for P 3p. A shell may have gaps between its marks, so its centre is a mean and needn't be a level. Weight in a distant band can pull a mark far out, and the centre too.", "Densities of states are of both spins, and are converged to about 5%, except beside narrow peaks and in dips. Those at the Fermi level are averaged over about 0.1 eV, so beside a steep edge they take in its tail.", "The rest of the states lies in shells that aren't named, such as most elements' outer s, or in no orbital, as between the atoms. Most metals' empty p shells aren't projected on, so their neighbours' counts and shares take in part of that weight.", "The remaining notes are on the crystal's structure and ground state.", "r²SCAN puts the magnetic metals Cr, Fe and Co too low in energy beside many of their compounds, so one that has been made can seem unstable, most of all where that element is among its competing phases.", "r²SCAN can give a metal moments that are too large, or that the real one lacks, and can choose the wrong order."], "caution": "The crystal's structure or ground state is in some doubt; see the notes after the results.", "structure": {"cell": {"a": 5.173, "b": 3.235, "c": 5.778, "beta": 90.59}, "sites": [["Mn", "1a", 0, 0, 0], ["Mn", "1a", 0.4899, 0, 0.9027], ["Mn", "1b", 0.0003, 0.5, 0.3937], ["Co", "1b", 0.501, 0.5, 0.5022], ["P", "1a", 0.3122, 0, 0.2837], ["P", "1a", 0.7993, 0, 0.6231], ["P", "1b", 0.1883, 0.5, 0.7672], ["P", "1b", 0.6842, 0.5, 0.1345]], "relaxed_in": "r²SCAN", "starting_structure": "a calculated one from the Materials Project"}, "values": {"filled_shells": {"Mn 3d": {"electrons_per_atom": 5.9, "centre_eV": -2.64, "lower_mark_eV": -5.4, "upper_mark_eV": -0.7}, "Co 3d": {"electrons_per_atom": 8.0, "centre_eV": -2.43, "lower_mark_eV": -4.9, "upper_mark_eV": -0.9}, "P 3p": {"electrons_per_atom": 3.6, "centre_eV": -4.91, "lower_mark_eV": -8.2, "upper_mark_eV": -2.2}}, "states_at_the_fermi_level_per_eV_per_atom": 0.23, "mean_states_per_eV_per_atom_in_ranges_from_the_fermi_level": {"−1.5 to 0 eV": 0.71, "−0.3 to 0 eV": 0.35, "0 to 0.3 eV": 0.35, "0 to 1.5 eV": 0.51}, "shares_at_the_fermi_level_percent": {"Mn 3d": 61, "Co 3d": 16, "P 3p": 15, "the rest": 8}, "states_at_the_fermi_level_per_eV_per_atom_of_its_element": {"Mn 3d": 0.37, "Co 3d": 0.3, "P 3p": 0.07}}, "ground_state": {"method": "r²SCAN", "program": "our DFT code", "energy_above_hull_meV_per_atom": 25, "magnetic_order": "antiferromagnetic"}, "notes_on_the_results": {"notes": ["Within 1.5 eV of the Fermi level the density of states, per eV and atom and averaged over about 0.1 eV, is highest (1.06) at −1.10 eV. Within 1.5 eV of the Fermi level it is lowest (0.23) at the Fermi level.", "The remaining notes are on the crystal's structure and ground state.", "Against the structure on which the magnetic orders were first compared, the lowest one's relaxation strains the crystal by up to 1.3% and shifts atoms by up to 0.05 Å."]}, "run_times": {"this_property": ["Our DFT code, r²SCAN single point with density of states (16 atoms, 275 k-points, 1,620-point k-mesh for the density of states, spin-polarised): 2.0 min on 16 vCPUs (AMD EPYC)."]}}